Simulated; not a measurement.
{"formula": "PbMoP2O8", "space_group": "C2/c", "property": "altermagnetism and spin splitting", "method": {"name": "r²SCAN+U (U = 2.7 eV on Mo)", "program": "dft", "known_error": "Its classing of a given order agreed with a second analysis for all 137 antiferromagnets in our tests, so it is as sure as the calculated order and structure."}, "notes": ["The values leave out spin–orbit coupling.", "The remaining notes are on the crystal's structure and ground state.", "The gap in r²SCAN+U may be too narrow, but a U on Mo or W can also open a gap in a crystal that is really a metal.", "r²SCAN+U can choose the wrong magnetic order, or give one to a crystal that really has none."], "values": {"is_altermagnet": false, "largest_spin_moment_within_a_sphere_μB": 1.06, "best_other_order_less_best_altermagnet_meV_per_magnetic_atom": -182}, "structure": {"cell": {"a": 14.164, "b": 14.269, "c": 6.597, "beta": 102.2}, "sites": [["Pb", "8f", 0.1258, 0.1155, 0.4587], ["Mo", "8f", 0.1332, 0.3582, 0.814], ["P", "8f", 0.1126, 0.4039, 0.3034], ["P", "8f", 0.1269, 0.1345, 0.963], ["O", "4e", 0, 0.4252, 0.25], ["O", "4e", 0, 0.6299, 0.25], ["O", "8f", 0.0447, 0.1342, 0.0824], ["O", "8f", 0.1194, 0.215, 0.8036], ["O", "8f", 0.1276, 0.0444, 0.8372], ["O", "8f", 0.1365, 0.3446, 0.4992], ["O", "8f", 0.1382, 0.3489, 0.1267], ["O", "8f", 0.1596, 0.4992, 0.3327], ["O", "8f", 0.22, 0.1488, 0.1321]], "relaxed_in": "r²SCAN+U (U = 2.7 eV on Mo)", "starting_structure": "a measured one from the Crystallography Open Database"}, "ground_state": {"method": "r²SCAN+U", "program": "dft", "energy_above_hull_meV_per_atom": 0, "magnetic_order": "antiferromagnetic"}, "notes_on_the_results": {"notes": ["In the calculated order, spins are parallel out to 4.80 Å, and opposed in all of the Mo–Mo pairs at 5.22 Å and in all at 6.37 Å. The real crystal's pattern can be another.", "It isn't an altermagnet, since a translation takes one spin's atoms to the other's, which makes the two spins' bands the same at every k-point. Of the orders that were searched, the best altermagnet lies 182 meV per Mo higher. That compares the best order of each sort on the structure and k-points of the search's rougher runs, and so leaves out what each gains by relaxing."]}}